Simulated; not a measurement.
{"film": "amorphous In–Ga–Zn oxide (In:Ga:Zn = 5:1:3)", "defect": "an oxygen vacancy", "method": "Plane-wave PAW DFT in VASP 6.6.1, with the potentials In_d, Ga_d_GW, Zn, O and H, at 450 eV, in a periodic amorphous cell of about 72 metal atoms, made self-consistent at the one k-point (¼, ¼, ¼). Each run begins with a rough one in PBEsol, which in a charged cell gives a BRMIX warning, as it starts from neutral atoms. Every run is a single point at a structure that r²SCAN relaxed in our DFT code, in a cell that a learned potential had quenched. A defect's structure is a minimum from a search about one site. It needn't be the lowest there, nor its charge the stable one. The cell has one defect for about 100 O, and a uniform background cancels any charge. Its O are matched to the perfect film's by the least movement, which also names any vacant site, and a distance from the defect is from the nearest of that site and its H. r²SCAN and LAK are meta-GGAs, and HSE06 is a screened hybrid. A quadrupole coupling, as NMR sees it, is C_Q = eQV_zz/h, where V_zz is the largest principal value in size of the electric field gradient at the nucleus, with the atoms at rest and no spin. η is that tensor's asymmetry, from 0 to 1, and near 1 the sign of C_Q means little. Q is 2.85783 for ²H, −25.58 for ¹⁷O, 772 for ¹¹⁵In, 107 for ⁷¹Ga and 122 for ⁶⁷Zn, in mb (Pyykkö, Mol. Phys. 116, 1328, 2018), the last good to 8%. The cores are frozen, so their polarisation is left out. The atoms described are any H, any hydroxyl's O, the nearest metal to any H on metal and, where electrons are trapped, the nearby metal or pair of metals whose spheres gain most s electrons in r²SCAN. Beside an H, those must also match the metals that hold the electrons in our DFT code. If that leaves no O or no metal, the most changed one is added, which is that within 4 Å whose 1s level the defect moves most, up or down. In, Ga and Zn count as bonded to O within 2.65, 2.35 and 2.5 Å, and to H within 2.45, 2.2 and 2.25, and H to O within 1.3.", "film's_making": "The film is modelled by 6 cubic, periodic and stoichiometric cells of 168 atoms, with no surface and no hydrogen of their own. A learned potential cooled each from a melt, at 10 K/ps from 1,900 to 700 K, at no pressure. 2 more of this film's cells were dropped for beginning to crystallise. r²SCAN relaxed the cells to zero pressure, though a cube keeps a shear stress of about 1 GPa, and aged them: it put a vacancy (neutral, and +2) or a proton at each O, or a hydride beside each metal atom, relaxed, undid that and relaxed again, and kept any form that was over 0.04 eV lower with no O–O or metal–metal bond. A wider search can still find lower ones. A sputtered or ALD film isn't made so, and its structure may differ.", "known_errors": "Against PySCF's r²SCAN with all electrons in 11 small molecules, the gradients at In, Ga and Zn were on average 10 to 12% too small with the usual potentials, and 2 to 4% with semicore ones, which free the next s and p shells. With either they were about 4% too small at O, and 3% too large at H. In four cells of amorphous InGaZnO₄, semicore potentials raised In's by 10%, Ga's by 9% and Zn's by 4%. No value here is corrected for that. In five defects' cells with the usual potentials, a cutoff of 600 eV or four k-points moved an element's in r²SCAN by under 1% on average. No larger cell was tried, and no second code has repeated a film.", "lab_check": "Against seven measured couplings of Zn, Ga and O in crystalline oxides and hydroxides, r²SCAN's median miss was 20%, which misses our bar of 15%, LAK's 20% and HSE06's 18%. r²SCAN's were 20 to 26% too small at three Ga, 43% at the one Zn, and up to 17% too large at three O. With semicore potentials, which we tried afterwards, its median miss was 18%. We found none at In or H, or in a film.", "series": "Quadrupole couplings: oxygen vacancies in amorphous In–Ga–Zn oxide (In:Ga:Zn = 5:1:3)", "cell": {"name": "cell 3, site 164", "atoms_with_no_defect": "In40 Ga8 Zn24 O96", "side_Å": 12.96, "film's_density_g/cm³": 6.31}, "charge": "+2", "metals_about_the_vacant_site_in_the_perfect_film": "In3Ga", "atoms_within_4_Å_of_the_defect_or_described_below,_by_their_numbers_in_this_cell,_xyz_in_Å": "the vacant site: 0.00 0.00 0.00; In 17: -1.67 -1.11 -1.14; In 5: 0.63 -1.58 1.58; O 165: -0.43 0.08 -2.45; Ga 45: 1.27 0.80 -2.00; O 131: -2.50 0.56 -0.15; O 72: -1.28 -0.86 2.06; In 21: -1.56 1.21 1.69; O 132: -0.56 -2.55 -0.04; O 123: 2.22 1.31 -0.49; O 90: 1.93 0.10 1.89; O 140: -0.13 2.58 1.01; O 100: 2.25 -0.90 -1.87; O 146: 2.25 -2.34 0.54; In 39: 3.33 -0.42 0.07; O 129: 0.34 2.56 -2.21; In 10: 1.98 2.58 1.05; Zn 62: -0.20 3.68 -0.76; Zn 69: -1.48 1.90 -2.96; O 111: -3.23 -2.11 0.24; Zn 53: 2.24 -2.83 -1.41; In 12: -1.98 -3.01 1.73", "about_this_form": ["A wider search in r²SCAN has since found a lower form at this site and charge."], "nuclei": [{"nucleus": "¹⁷O of atom 165", "is": "the most changed O within 4 Å", "neighbours_(and_how_many_O_each_metal_has)": "Ga at 1.90 Å (5 O), Zn at 2.16 Å (4 O), In at 2.16 Å (5 O), Zn at 2.17 Å (5 O)", "from_the_defect_Å": 2.49, "in_the_perfect_film": "Ga at 1.93 Å (5 O), Zn at 2.04 Å (4 O), Zn at 2.08 Å (5 O), In at 2.21 Å (6 O)", "moved_from_there_Å": 0.19, "in_the_perfect_film_in_r²SCAN": {"C_Q_MHz": 1.98, "η": 0.8}, "C_Q_MHz": {"r²SCAN": 3.78, "LAK": 3.57, "HSE06": 3.94}, "η": {"r²SCAN": 0.73, "LAK": 0.72, "HSE06": 0.76}}, {"nucleus": "¹¹⁵In of atom 5", "is": "the most changed metal within 4 Å", "neighbours": "O at 2.07, 2.10, 2.15, 2.15 and 2.23 Å; nearest metal Zn at 2.94 Å", "from_the_defect_Å": 2.32, "in_the_perfect_film": "O at 2.09, 2.16, 2.20, 2.22, 2.22 and 2.23 Å; nearest metal In at 2.99 Å", "moved_from_there_Å": 0.18, "in_the_perfect_film_in_r²SCAN": {"C_Q_MHz": 151, "η": 0.84}, "C_Q_MHz": {"r²SCAN": 319, "LAK": 316, "HSE06": 340}, "η": {"r²SCAN": 0.85, "LAK": 0.85, "HSE06": 0.85}}], "other_atoms_within_4_Å": {"columns": "the atom (and its neighbours), its distance from the defect in Å, C_Q in MHz in the perfect film in r²SCAN, the same here in r²SCAN, LAK and HSE06, and η here in r²SCAN", "rows": ["In 17 (5 O, was 6 O) 2.31 -81 115 113 121 0.89", "Ga 45 (5 O) 2.50 -15.4 18.5 18.6 19.2 0.80", "O 131 (In3Zn) 2.56 -2.76 3.73 3.52 3.89 0.63", "O 72 (In3Zn) 2.57 3.65 4.17 3.93 4.40 0.21", "In 21 (6 O, was 5 O) 2.60 233 -238 -235 -250 0.77", "O 132 (In3Zn) 2.61 2.77 3.36 3.25 3.42 0.69", "O 123 (In2Ga) 2.62 -3.38 4.40 -4.16 4.67 0.98", "O 90 (In3Ga, was In2Ga) 2.70 3.52 3.22 3.03 3.34 0.73", "O 140 (In2Zn2) 2.77 2.15 2.41 2.22 2.62 0.90", "O 100 (In2GaZn) 3.06 2.59 2.32 2.11 2.45 0.58", "O 146 (In2Zn2) 3.29 -3.06 -3.12 -2.94 -3.23 0.41", "In 39 (6 O) 3.36 215 250 248 263 0.62", "O 129 (InGaZn2) 3.40 3.23 3.59 3.41 3.74 0.33", "In 10 (5 O) 3.42 -334 -374 -370 -397 0.51", "Zn 62 (4 O) 3.76 24.4 -25.7 -25.9 -27.0 0.72", "Zn 69 (5 O) 3.82 -10.3 -7.2 -7.4 -7.4 0.35", "O 111 (In4) 3.86 2.50 2.79 2.69 2.87 0.65", "Zn 53 (4 O) 3.88 -12.3 -12.0 -12.3 -12.7 0.99", "In 12 (6 O) 4.00 142 -121 -120 -127 0.77"]}, "run_times": ["r²SCAN ground state, with core levels and field gradients, in VASP, 2 runs (167 to 168 atoms): 543 to 741 s each on 16 vCPUs (AMD EPYC, Intel Xeon).", "LAK ground state, with core levels and field gradients, in VASP (167 atoms): 938 s on 16 vCPUs (Intel Xeon).", "HSE06 ground state, with core levels and field gradients, in VASP (167 atoms): 2,310 s on 16 vCPUs (AMD EPYC)."]}